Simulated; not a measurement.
{"material": "NiAl(110) on ZrC(001) (rock salt structure)", "family": "metal films on conducting carbides and nitrides", "design": {"metal": "NiAl(110)", "substrate": "ZrC(001)"}, "interface": "NiAl(110) on ZrC(001) (rock salt structure)", "metal_structure": "caesium chloride", "model": "A clean film on a clean face, at 0 K. It is strained to a common cell with at least six of its atoms to a layer, and never to a smaller one or a multiple of that, even where the two lattices match, so it usually meets the face at many different sites. The work of adhesion is the work to part them, or twice the metal's surface energy if that is less. The contact angle follows from it by the Young–Dupré equation.", "method": "r²SCAN+rVV10 with PAW at 450 eV, in the DFT code. The learned potential PET-MAD searched for the face's reconstruction and the film's placing, and DFT relaxed the lowest that it found, with the ceramic's lower half held and the film's outer layers rigid. There is no dipole correction. Each material's crystal and surface energy, and an insulator's band edges, were calculated once beforehand, and aren't among this design's timed runs.", "check_against_measurements": {"summary": "The work of adhesion was compared with published wetting, mostly read at second hand (Samsonov 1980, Xiao 1996, Nicholas 1998, Frage 2002, and others). Nearly all is of liquid drops, whose works were divided by 0.78, the median ratio of the liquids' measured tensions to the calculated surface energies. Only six pairs on these crystals were scored, too few for a verdict. Changes between Ag, Cu, Co and Ni on TiN were 0.89 J/m² off, against 1.68 for predicting none. The one change of substrate was 2.7 J/m² off, against a single doubtful angle for Co on ZrN, so the least change is supported only for a change of metal. On TiN and TiC, Ag, Cu, Co and Sn came out 0.5 to 1.2 J/m² too high. Pairs that reacted in the laboratory or were disputed were left out, though some are allowed here, such as Co on TiC. The angle was not scored, and the height is unchecked. Those six are all on the rock salt structure. Two that were found later, Cu on Mo₂C and Ag on Ti₂SnC, were missed by 0.1 and 0.2 J/m². The second was calculated to wet fully, so its value is just twice silver's surface energy. The other structures are unchecked, as are films of Sb, Bi and compounds.", "properties": {"work of adhesion": {"bar": "missed, with an error in a change of 1.30 J/m² where at most 0.45 was allowed, on 4 independent changes where 8 were needed", "least_change_taken_as_resolved": "1.5 J/m²"}}}, "warnings": ["The film is perfectly ordered, and none of its elements is let gather at a face. Its contact angle is only formal."], "work_of_adhesion_J_per_m2": 2.29, "work_to_part_J_per_m2": 2.29, "work_to_part_before_sides_relax_J_per_m2": 3.08, "work_to_part_by_PET_MAD_J_per_m2": 1.82, "given_back_as_sides_relax_J_per_m2": {"film": 0.73, "ceramic": 0.06}, "contact_angle_degrees": 82, "metal_surface_energy_J_per_m2": 2.0, "ceramic_surface_energy_mean_of_both_faces_J_per_m2": 2.0, "first_layer_above_highest_ceramic_atom_angstrom": 2.26, "first_layer_to_nearest_ceramic_atom": {"Al–Zr": {"least_angstrom": 2.8, "mean_angstrom": 2.87, "film_atoms": 6, "film_atoms_near_the_least": 6, "near_means_within_angstrom": 0.35}, "Al–C": {"least_angstrom": 2.08, "mean_angstrom": 2.64, "film_atoms": 6, "film_atoms_near_the_least": 3, "near_means_within_angstrom": 0.35}, "Ni–Zr": {"least_angstrom": 2.76, "mean_angstrom": 2.81, "film_atoms": 6, "film_atoms_near_the_least": 6, "near_means_within_angstrom": 0.35}, "Ni–C": {"least_angstrom": 1.94, "mean_angstrom": 2.76, "film_atoms": 6, "film_atoms_near_the_least": 2, "near_means_within_angstrom": 0.35}}, "in_the_top_angstrom_of_a_cell_of_the_bare_face": "1 C and 1 Zr", "area_angstrom2": 66.4, "film_principal_strains": [0.008, -0.0497], "angle_as_laid_between_film_shortest_in_plane_bond_and_face_shortest_repeat_degrees": 26.6, "k_mesh": [5, 2, 1], "crystals": ["NiAl is indexed in Pm-3m, with a = 2.857 Å, as DFT relaxed it. It started from the Crystallography Open Database's entry 9008802, which PET-MAD relaxed first."], "structure_relaxed_by_PET_MAD": {"cell_angstrom": [[3.326, 3.326, 0.0], [-9.977, 9.977, 0.0], [0.0, 0.0, 26.624]], "elements": ["Zr", "Zr", "Zr", "Zr", "Zr", "Zr", "C", "C", "C", "C", "C", "C", "Zr", "Zr", "Zr", "Zr", "Zr", "Zr", "C", "C", "C", "C", "C", "C", "Zr", "Zr", "Zr", "Zr", "Zr", "Zr", "C", "C", "C", "C", "C", "C", "Zr", "Zr", "Zr", "Zr", "Zr", "Zr", "C", "C", "C", "C", "C", "C", "Al", "Al", "Al", "Al", "Al", "Al", "Ni", "Ni", "Ni", "Ni", "Ni", "Ni", "Al", "Al", "Al", "Al", "Al", "Al", "Ni", "Ni", "Ni", "Ni", "Ni", "Ni", "Al", "Al", "Al", "Al", "Al", "Al", "Ni", "Ni", "Ni", "Ni", "Ni", "Ni", "Al", "Al", "Al", "Al", "Al", "Al", "Ni", "Ni", "Ni", "Ni", "Ni", "Ni"], "positions_angstrom": [[-4.988, 8.314, 5.564], [-8.314, 8.314, 5.564], [-1.663, 4.988, 5.564], [-4.988, 4.988, 5.564], [1.663, 1.663, 5.564], [-1.663, 1.663, 5.564], [-3.325, 9.976, 5.5], [-6.651, 9.976, 5.5], [0.0, 6.65, 5.5], [-3.325, 6.65, 5.5], [-6.651, 13.301, 5.5], [0.0, 3.324, 5.5], [-6.651, 6.651, 7.834], [-6.651, 9.977, 7.834], [-3.326, 3.326, 7.834], [-3.326, 6.651, 7.834], [0.0, 0.0, 7.834], [0.0, 3.326, 7.834], [-4.988, 8.314, 7.834], [-8.314, 8.314, 7.834], [-1.663, 4.988, 7.834], [-4.988, 4.988, 7.834], [1.663, 1.663, 7.834], [-1.663, 1.663, 7.834], [-5.007, 8.309, 10.148], [-8.333, 8.315, 10.189], [-1.66, 4.995, 10.17], [-4.989, 4.986, 10.172], [1.683, 1.663, 10.187], [-1.637, 1.672, 10.154], [-6.665, 6.637, 10.182], [-6.652, 9.951, 10.222], [-3.313, 3.319, 10.186], [-3.339, 6.657, 10.19], [0.004, 0.016, 10.22], [0.019, 3.338, 10.18], [-3.356, 9.932, 12.408], [-6.664, 9.93, 12.529], [0.014, 6.649, 12.429], [-3.332, 6.652, 12.438], [-6.641, 13.348, 12.529], [0.039, 3.373, 12.406], [-5.021, 8.268, 12.718], [-8.346, 8.271, 12.495], [-1.666, 4.986, 12.475], [-4.982, 4.987, 12.473], [1.694, 1.699, 12.494], [-1.612, 1.718, 12.649], [-0.274, 6.445, 15.2], [2.356, 5.661, 14.803], [0.24, 10.117, 15.202], [-5.151, 11.478, 14.565], [-2.413, 10.88, 14.861], [-4.855, 15.095, 14.564], [1.504, 8.111, 14.421], [0.719, 4.061, 15.05], [-1.53, 8.465, 14.423], [-3.538, 13.133, 15.29], [-4.114, 9.162, 14.954], [-6.474, 13.431, 15.294], [-0.027, 8.276, 17.087], [2.662, 7.685, 16.978], [-2.725, 8.871, 16.955], [-5.007, 13.267, 17.125], [-2.158, 12.723, 17.094], [-7.861, 13.799, 17.104], [1.059, 5.99, 17.096], [-6.158, 15.446, 16.975], [-1.688, 6.615, 17.144], [-3.873, 11.082, 16.959], [-1.105, 10.553, 17.098], [-6.67, 11.606, 17.084], [-0.301, 6.336, 19.103], [2.47, 5.782, 19.103], [0.253, 10.216, 19.103], [-5.289, 11.324, 19.103], [-2.518, 10.77, 19.103], [-4.735, 15.204, 19.103], [1.362, 7.999, 19.103], [0.807, 4.119, 19.103], [-1.41, 8.553, 19.103], [-3.627, 12.987, 19.103], [-4.181, 9.108, 19.103], [-6.398, 13.542, 19.103], [-0.024, 8.276, 21.124], [2.747, 7.722, 21.124], [-2.795, 8.83, 21.124], [-5.012, 13.264, 21.124], [-2.241, 12.71, 21.124], [-7.784, 13.819, 21.124], [1.084, 6.059, 21.124], [-6.121, 15.481, 21.124], [-1.687, 6.613, 21.124], [-3.904, 11.047, 21.124], [-1.132, 10.493, 21.124], [-6.675, 11.602, 21.124]]}, "structure_relaxed_by_DFT": {"cell_angstrom": [[3.326, 3.326, 0.0], [-9.977, 9.977, 0.0], [0.0, 0.0, 26.624]], "elements": ["Zr", "Zr", "Zr", "Zr", "Zr", "Zr", "C", "C", "C", "C", "C", "C", "Zr", "Zr", "Zr", "Zr", "Zr", "Zr", "C", "C", "C", "C", "C", "C", "Zr", "Zr", "Zr", "Zr", "Zr", "Zr", "C", "C", "C", "C", "C", "C", "Zr", "Zr", "Zr", "Zr", "Zr", "Zr", "C", "C", "C", "C", "C", "C", "Al", "Al", "Al", "Al", "Al", "Al", "Ni", "Ni", "Ni", "Ni", "Ni", "Ni", "Al", "Al", "Al", "Al", "Al", "Al", "Ni", "Ni", "Ni", "Ni", "Ni", "Ni", "Al", "Al", "Al", "Al", "Al", "Al", "Ni", "Ni", "Ni", "Ni", "Ni", "Ni", "Al", "Al", "Al", "Al", "Al", "Al", "Ni", "Ni", "Ni", "Ni", "Ni", "Ni"], "positions_angstrom": [[-4.988, 8.314, 5.564], [-8.314, 8.314, 5.564], [-1.663, 4.988, 5.564], [-4.988, 4.988, 5.564], [1.663, 1.663, 5.564], [-1.663, 1.663, 5.564], [-3.325, 9.976, 5.5], [-6.651, 9.976, 5.5], [0.0, 6.65, 5.5], [-3.325, 6.65, 5.5], [-6.651, 13.301, 5.5], [0.0, 3.324, 5.5], [-6.651, 6.651, 7.834], [-6.651, 9.977, 7.834], [-3.326, 3.326, 7.834], [-3.326, 6.651, 7.834], [0.0, 0.0, 7.834], [0.0, 3.326, 7.834], [-4.988, 8.314, 7.834], [-8.314, 8.314, 7.834], [-1.663, 4.988, 7.834], [-4.988, 4.988, 7.834], [1.663, 1.663, 7.834], [-1.663, 1.663, 7.834], [-5.003, 8.304, 10.149], [-8.324, 8.31, 10.19], [-1.66, 4.992, 10.168], [-4.99, 4.985, 10.167], [1.675, 1.664, 10.19], [-1.644, 1.672, 10.153], [-6.666, 6.642, 10.179], [-6.656, 9.963, 10.21], [-3.318, 3.321, 10.174], [-3.333, 6.656, 10.177], [0.007, 0.01, 10.208], [0.018, 3.336, 10.18], [-3.35, 9.934, 12.425], [-6.655, 9.932, 12.54], [0.003, 6.64, 12.44], [-3.329, 6.66, 12.447], [-6.645, 13.34, 12.538], [0.031, 3.371, 12.43], [-5.022, 8.272, 12.643], [-8.339, 8.273, 12.513], [-1.668, 4.98, 12.476], [-4.981, 4.991, 12.474], [1.685, 1.698, 12.512], [-1.608, 1.718, 12.603], [-0.292, 6.418, 15.227], [2.313, 5.623, 14.81], [0.246, 10.143, 15.23], [-5.137, 11.479, 14.593], [-2.398, 10.892, 14.898], [-4.879, 15.089, 14.591], [1.46, 8.117, 14.4], [0.672, 4.023, 15.107], [-1.493, 8.458, 14.397], [-3.528, 13.152, 15.293], [-4.089, 9.175, 15.007], [-6.496, 13.407, 15.295], [-0.036, 8.28, 17.077], [2.625, 7.672, 17.0], [-2.708, 8.888, 16.977], [-5.014, 13.272, 17.116], [-2.151, 12.749, 17.099], [-7.883, 13.773, 17.107], [1.042, 5.949, 17.119], [-6.193, 15.423, 17.0], [-1.694, 6.616, 17.181], [-3.86, 11.112, 16.987], [-1.103, 10.596, 17.123], [-6.675, 11.608, 17.134], [-0.308, 6.339, 19.116], [2.463, 5.784, 19.116], [0.246, 10.218, 19.116], [-5.297, 11.327, 19.116], [-2.525, 10.773, 19.116], [-4.742, 15.207, 19.116], [1.354, 8.002, 19.116], [0.8, 4.122, 19.116], [-1.417, 8.556, 19.116], [-3.634, 12.99, 19.116], [-4.188, 9.11, 19.116], [-6.405, 13.544, 19.116], [-0.031, 8.279, 21.137], [2.74, 7.724, 21.137], [-2.803, 8.833, 21.137], [-5.02, 13.267, 21.137], [-2.248, 12.713, 21.137], [-7.791, 13.821, 21.137], [1.077, 6.062, 21.137], [-6.128, 15.484, 21.137], [-1.694, 6.616, 21.137], [-3.911, 11.05, 21.137], [-1.14, 10.496, 21.137], [-6.682, 11.604, 21.137]]}, "run_times": ["search of a film's placings with PET-MAD (96 atoms): 75 s on 16 vCPUs (AMD EPYC).", "r²SCAN+rVV10 relaxation of a slab, 5 runs (48 to 96 atoms): 56 to 449 s each on 16 vCPUs (AMD EPYC, Intel Xeon)."]}